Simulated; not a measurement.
{"formula": "Sr2BiVO6", "space_group": "Cmc2_1", "property": "electronic permittivity and Born charges", "method": {"name": "HSE06 perturbation theory, with the ions held, on the structure from r²SCAN", "program": "dft", "known_error": "In our tests of HSE06 on 19 crystals without moments, the electronic permittivity was typically 2% from the measured one, and at worst 35% too low."}, "notes": ["The indices and the reflectance, at normal incidence, hold well below the gap and above the vibrations, and the polarisability is by Clausius and Mossotti's relation. A single permittivity is a mean over directions, and the single index and the reflectance follow from the mean electronic permittivity. The principal indices are listed lowest first, and the birefringence is their spread.", "Tensors have x along a and y in the plane of a and b, and a Born tensor is that of the atom at its site's listed position, with a row for each direction of the field. An element's sites are numbered in the structure's order.", "The structure's stability wasn't tested in HSE06.", "The values leave out spin–orbit coupling.", "The remaining notes are on the crystal's structure and ground state.", "With spin–orbit coupling a gap in r²SCAN is usually too narrow, so it needn't be nearer the real one than the gap without."], "values": {"electronic_permittivity": 3.49, "refractive_index": 1.87, "principal_refractive_indices": [1.817, 1.817, 1.965], "birefringence": 0.148, "reflectance_below_the_gap": 0.092, "electronic_polarisability_Å3_per_formula_unit": 17.9, "electronic_permittivity_tensor": [[3.3, 0, 0], [0, 3.3, 0], [0, 0, 3.86]], "born_charges_e": [{"site": "Sr", "mean": 2.63, "tensor": [[2.9, -0.39, -0.29], [-0.18, 2.46, 0.04], [0.06, -0.08, 2.54]]}, {"site": "Bi", "mean": 3.45, "tensor": [[2.55, 0, 0], [0, 2.73, -0.26], [0, -0.03, 5.08]]}, {"site": "V", "mean": 3.48, "tensor": [[3.3, 0, 0], [0, 3.26, 0.1], [0, 0.04, 3.89]]}, {"site": "O1", "mean": -1.88, "tensor": [[-1.3, 0, 0], [0, -2.92, -0.68], [0, -0.63, -1.4]]}, {"site": "O2", "mean": -2.09, "tensor": [[-1.25, 0, 0], [0, -1.27, -0.01], [0, 0.05, -3.76]]}, {"site": "O3", "mean": -2.26, "tensor": [[-2.11, 0.09, 0.03], [0.04, -1.64, 0.33], [0.03, 1.04, -3.02]]}, {"site": "O4", "mean": -1.86, "tensor": [[-2.44, -0.66, 0.6], [-0.79, -1.72, 0.31], [0.63, 0.25, -1.42]]}]}, "structure": {"cell": {"a": 9.411, "b": 12.299, "c": 5.716}, "sites": [["Sr", "8b", 0.1968, 0.1094, 0], ["Bi", "4a", 0, 0.4164, 0.0179], ["V", "4a", 0, 0.1846, 0.4513], ["O", "4a", 0, 0.0552, 0.336], ["O", "4a", 0, 0.1874, 0.7507], ["O", "8b", 0.1431, 0.4951, 0.7572], ["O", "8b", 0.1475, 0.2456, 0.3352]], "relaxed_in": "r²SCAN", "starting_structure": "a calculated one from the Open Quantum Materials Database"}, "ground_state": {"method": "r²SCAN", "program": "dft", "energy_above_hull_meV_per_atom": 0, "magnetic_order": "none"}, "notes_on_the_results": {"notes": ["The remaining notes are on the crystal's structure and ground state.", "Without spin–orbit coupling, a wide gap in r²SCAN of an oxide of Bi is typically within about 10% of the measured edge of absorption."]}, "run_times": {"this_property": ["HSE06 single point (20 atoms, 8 k-points): 19 s on 16 vCPUs (AMD EPYC).", "HSE06 DFPT permittivity and Born charges with their ground state (20 atoms, 8 k-points, further k-points of its own for the field's response): 73 s on 16 vCPUs (AMD EPYC).", "Together these used 25 vCPU-minutes."]}}